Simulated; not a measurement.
{"formula": "Ca2Rh2Zn3", "space_group": "C2/m", "property": "Bader charges", "method": {"name": "r²SCAN, with Bader's analysis of the density", "program": "our DFT code", "known_error": "In our tests on over 100 crystals, our DFT code's and VASP's mean charges of an element differed by 0.01 e in the median, and by about 0.3 e at most, in perchlorates, where our DFT code's match a calculation with all the electrons."}, "notes": ["Sites are numbered by element in the order of the structure's list, and are given only where an element's atoms differ by 0.05 e or more.", "A Bader charge is not an oxidation state: in a salt it's usually smaller, and in an alloy it also counts how the atoms share the space.", "Our own script averages the atoms' charges, and gives any maximum of the density on a bond between two like atoms of a non-metal or metalloid to those atoms.", "Electrons between the atoms, as in an electride, count as an atom's unless the density has a maximum there."], "values": {"mean_charges_e": {"Ca": 1.35, "Rh": -1.21, "Zn": -0.09}, "charges_of_unlike_sites_e": {"Zn1": -0.01, "Zn2": -0.14}, "mean_basin_volumes_Å3": {"Ca": 14.5, "Rh": 24.7, "Zn": 18.5}}, "structure": {"cell": {"a": 10.297, "b": 4.117, "c": 7.057, "beta": 116.43}, "sites": [["Ca", "4i", 0.3619, 0, 0.2265], ["Rh", "4i", 0.3654, 0, 0.8005], ["Zn", "2a", 0, 0, 0], ["Zn", "4i", 0.1539, 0, 0.4302]], "relaxed_in": "r²SCAN", "starting_structure": "a calculated one from the Open Quantum Materials Database"}, "ground_state": {"method": "r²SCAN", "program": "our DFT code", "energy_above_hull_meV_per_atom": 16, "magnetic_order": "none"}, "run_times": {"this_property": ["Our DFT code, r²SCAN single point with Bader charges (7 atoms, 720 k-points): 12 s on 16 vCPUs (AMD EPYC)."]}}